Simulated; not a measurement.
{"formula": "Cd4ZnS5", "space_group": "R3m", "property": "quasiparticle band gap", "method": {"name": "G₀W₀ from r²SCAN, without phonons or spin–orbit coupling, but for the values that name the coupling", "program": "dft", "known_error": "In our tests on 44 semiconductors without heavy atoms, none an oxide, G₀W₀ from r²SCAN missed the measured band gap by 0.15 eV on average, and was more often too wide."}, "notes": ["For the gap with spin–orbit coupling, each band edge is moved as the coupling moves it in r²SCAN.", "The DFT code gives the quasiparticle levels, and our own scripts extrapolate them in plane waves and k-points and interpolate them onto a denser mesh of k-points."], "values": {"band_gap_eV": 2.43, "gap_type": "direct", "valence_top_at": "Γ", "conduction_bottom_at": "Γ", "least_direct_gap_eV": 2.43, "numerical_error_eV": 0.07, "quasiparticle_weight_at_valence_top": 0.77, "quasiparticle_weight_at_conduction_bottom": 0.8, "gap_between_the_same_states_in_r²SCAN_eV": 1.62, "gap_between_the_same_states_with_bare_exchange_eV": 8.1, "band_gap_with_spin_orbit_eV": 2.42, "least_direct_gap_with_spin_orbit_eV": 2.42}, "structure": {"cell": {"a": 4.078, "c": 50.371}, "sites": [["Cd", "3a", 0, 0, 0], ["Cd", "3a", 0, 0, 0.1963], ["Cd", "3a", 0, 0, 0.4019], ["Cd", "3a", 0, 0, 0.5981], ["Zn", "3a", 0, 0, 0.7988], ["S", "3a", 0, 0, 0.0503], ["S", "3a", 0, 0, 0.2465], ["S", "3a", 0, 0, 0.4524], ["S", "3a", 0, 0, 0.6484], ["S", "3a", 0, 0, 0.8449]], "relaxed_in": "r²SCAN", "starting_structure": "a calculated one from the Alexandria database"}, "ground_state": {"method": "r²SCAN", "program": "dft", "energy_above_hull_meV_per_atom": 24, "band_gap_eV": 1.62, "magnetic_order": "none"}, "notes_on_the_results": {"notes": ["On 25 k-points, with the screening and the empty bands cut off at 100 eV, G₀W₀'s gap is an unconverged 2.23 eV. Extrapolating the mesh, from 16 and 25 points, changes that by +0.06 eV. Extrapolating the basis, by runs with harder PAW files and cutoffs of up to 260 eV on a coarser mesh, and by a remainder that is fitted to higher cutoffs in small cells, changes it by +0.15 eV. The numerical error is about ±0.07 eV, mostly from the basis.", "Spin–orbit coupling changes r²SCAN's gap by under 0.02 eV."]}, "run_times": {"this_property": ["G₀W₀@r²SCAN quasiparticle energies with their ground state, 5 runs (10 atoms): from 10 s (4 k-points, 610 bands, 100 eV screening cutoff) to 45 s (25 k-points, 610 bands, 100 eV screening cutoff) on 4 vCPUs (AMD EPYC), summing to 2.3 min.", "G₀W₀@r²SCAN quasiparticle energies with their ground state (10 atoms, 4 k-points, 2,367 bands, 260 eV screening cutoff): 36 s on 16 vCPUs (AMD EPYC).", "r²SCAN single point with band energies (10 atoms, 49 k-points, bands at 2 k-points): 8 s on 4 vCPUs (AMD EPYC).", "r²SCAN+SOC single point with band energies (10 atoms, 49 k-points, with a search for the band edges over many further k-points): 13 s on 16 vCPUs (Intel Xeon).", "Together these used 23 vCPU-minutes."]}}